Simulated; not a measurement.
{"material": "amorphous Zn₅₀Ga₂₃Sn₁₅W₁₂ oxide", "family": "amorphous oxide semiconductors", "design": {"base": "Zn", "second": "Ga", "second_percent": 23, "third": "Sn", "third_percent": 15, "fourth": "W", "fourth_percent": 12}, "nominal_atomic_percent": {"Ga": 9.18, "O": 60.08, "Sn": 5.99, "W": 4.79, "Zn": 19.96}, "method": "The learned potential PET-MAD-S 1.6 cooled 6 melts of about 100 atoms (starting temperature 2900 to 3300 K) at 63 to 73 K/ps, with its pressure corrected to DFT's, to 45% of their starting temperature, and then to 300 K in a few ps. r²SCAN+rVV10 then relaxed each glass's atoms and volume at 0 K. Springs kept the hot anions from pairing. So fast a quench leaves more disorder than a real glass has, and the composition may really crystallise or unmix. VASP then calculated the cells in r²SCAN+rVV10 at one k-point, without spin. A cell counts as relaxed if no force is over 0.15 eV/Å. A learned potential proposes how the ions follow a strain or a field, and directions in which it slides are pinned. That can leave one cell's modulus a fifth too high. The moduli are Voigt's averages, an upper bound. Neighbours are counted within 1.32 times the cation's usual distance to its three nearest anions, and their means are over the cations. The mean bond length averages each kind of bond's median. The formation energy is from the elements' crystals and molecules, whose runs had their own cutoff and k-meshes, with no correction. The electrons' responses are plain r²SCAN's. ε∞ is from our DFT code, by perturbation theory on a 3×3×3 mesh, with the cells as VASP had relaxed them. The ions' part of κ is VASP's, with Born charges from a finite field at one k-point. The spectrum is VASP's, of independent electrons on a 3×3×3 mesh, with the empty bands raised by HSE06's shift. Tauc's line is fitted where α is 30,000 to 200,000 per cm, and no gap is given where it ends well below the cells' lowest transitions. The index is at 633 nm, from our DFT code's ε∞, with that spectrum's dispersion.", "check_against_measurements": {"summary": "Against measurements on dense films and bulk glasses of oxides and oxynitrides, this method's mean error, and its root-mean-square error in a change, were: density 1% low and 5% (45 cases); Young's modulus 18% low and 21% (29 cases); index 1% high and 3% (34 cases); dielectric constant κ 3% low and 37% (76 cases); Tauc gap 13% low and 23% (31 cases, and 1 with no value). Over amorphous materials of all sorts, they were 1% high and 2% for 50 bond lengths, and 1% high and 13% for 53 coordination numbers. No formation energy or thermal conductivity was compared. Those cases had ε∞ from VASP's finite field at one k-point, so the index and κ with our DFT code's ε∞ haven't been compared with measurements.", "properties": {"density": {"bar": "met", "least_change_taken_as_resolved": "12%"}, "Young's modulus": {"bar": "missed, with an error in a change of 21% (23% among films), against a bar of 11% and 64% for predicting no change", "least_change_taken_as_resolved": "26%"}, "refractive index": {"bar": "missed, with an error in a change of 4.1% among films, against a bar of 3.5% and 19% for predicting no change", "least_change_taken_as_resolved": "7%"}, "dielectric constant κ": {"bar": "missed, with an error in a change of 37% (45% among films), against a bar of 15% and 90% for predicting no change", "least_change_taken_as_resolved": "57%"}, "mean bond length": {"bar": "missed, with an error in a change of 2.7% among films, against a bar of 2% and 22% for predicting no change", "least_change_taken_as_resolved": "4%"}, "mean coordination number": {"bar": "missed, with an error in a change of 13% (15% among films), against a bar of 10% and 69% for predicting no change", "least_change_taken_as_resolved": "17%"}}}, "density_g_per_cm3": {"mean": 6.032, "standard_error": 0.042, "cells": 6}, "youngs_modulus_gpa": {"mean": 95.412, "standard_error": 2.523, "cells": 6}, "refractive_index": {"mean": 2.045, "standard_error": 0.012, "cells": 4}, "static_dielectric_constant": {"mean": 13.692, "standard_error": 0.466, "cells": 4}, "tauc_gap_ev": {"mean": 3.346, "standard_error": 0.096, "cells": 4}, "mean_coordination": {"mean": 4.744, "standard_error": 0.03, "cells": 6}, "mean_bond_length_angstrom": {"mean": 1.968, "standard_error": 0.004, "cells": 6}, "formation_energy_ev_per_atom": {"mean": -1.838, "standard_error": 0.004, "cells": 6}, "reuss_lower_bound_on_youngs_modulus_gpa": 87.434, "neighbours": {"Ga": {"O": {"number": 4.537, "median_distance_angstrom": 1.887}}, "O": {"Ga": {"number": 0.682, "median_distance_angstrom": 1.887}, "Sn": {"number": 0.571, "median_distance_angstrom": 2.063}, "W": {"number": 0.412, "median_distance_angstrom": 1.837}, "Zn": {"number": 1.479, "median_distance_angstrom": 2.005}}, "Sn": {"O": {"number": 5.694, "median_distance_angstrom": 2.063}}, "W": {"O": {"number": 5.103, "median_distance_angstrom": 1.837}}, "Zn": {"O": {"number": 4.462, "median_distance_angstrom": 2.005}}}, "spectrum": {"note": "Near and below the gap it includes the defect states that so fast a quench leaves.", "photon_energy_ev": [2.3, 2.8, 3.3, 3.8, 4.3, 4.8, 5.3, 5.8, 6.3], "epsilon_2": [0.0, 0.0, 0.026, 0.252, 0.73, 1.386, 2.037, 2.553, 2.783]}, "notes_on_the_results": {"remarks": ["HSE06's highest filled and lowest empty levels at Γ, which may be a defect's, lie 3.24, 2.99, 3.33, 3.18 eV apart in the cells. It puts the six levels on each side of the gap 1.17 eV further apart, on average, than r²SCAN does.", "Tauc's line is fitted to the cells' mean r²SCAN spectrum of independent electrons, raised by that much, where α is 30,000 to 200,000 cm⁻¹. α first reaches 10,000 cm⁻¹ at 3.65 eV and 100,000 cm⁻¹ at 4.60 eV.", "The cells' own indices are 2.019, 2.053, 2.032, 2.076, and those cells' mean density is 6.041 g/cm³."]}, "run_times": ["r²SCAN response to a field in our DFT code, 4 runs (96 to 103 atoms): 29 to 32 s each on one H100."]}